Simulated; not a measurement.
{"formula": "Rh4Cu15Au", "space_group": "P4/mmm", "property": "Bader charges", "method": {"name": "r²SCAN, with Bader's analysis of the density", "program": "our DFT code", "known_error": "In our tests on over 100 crystals, our DFT code's and VASP's mean charges of an element differed by 0.01 e in the median, and by about 0.3 e at most, in perchlorates, where our DFT code's match a calculation with all the electrons."}, "notes": ["Sites are numbered by element in the order of the structure's list, and are given only where an element's atoms differ by 0.05 e or more.", "A Bader charge is not an oxidation state: in a salt it's usually smaller, and in an alloy it also counts how the atoms share the space.", "Our own script averages the atoms' charges, and gives any maximum of the density on a bond between two like atoms of a non-metal or metalloid to those atoms.", "Electrons between the atoms, as in an electride, count as an atom's unless the density has a maximum there.", "The values leave out spin–orbit coupling."], "values": {"mean_charges_e": {"Rh": -0.38, "Cu": 0.14, "Au": -0.57}, "charges_of_unlike_sites_e": {"Cu1": 0.22, "Cu2": 0.13, "Cu3": 0.11, "Cu4": 0.13, "Cu5": 0.16, "Cu6": 0.12}, "mean_basin_volumes_Å3": {"Rh": 15.6, "Cu": 11.1, "Au": 17.8}}, "structure": {"cell": {"a": 3.667, "c": 18.305}, "sites": [["Rh", "2g", 0, 0, 0.2038], ["Rh", "2g", 0, 0, 0.4017], ["Cu", "1c", 0.5, 0.5, 0], ["Cu", "2e", 0, 0.5, 0.5], ["Cu", "2h", 0.5, 0.5, 0.203], ["Cu", "2h", 0.5, 0.5, 0.4011], ["Cu", "4i", 0, 0.5, 0.1045], ["Cu", "4i", 0, 0.5, 0.3025], ["Au", "1a", 0, 0, 0]], "relaxed_in": "r²SCAN", "starting_structure": "a calculated one from the Alexandria database"}, "ground_state": {"method": "r²SCAN", "program": "our DFT code", "energy_above_hull_meV_per_atom": 29, "magnetic_order": "none"}, "run_times": {"this_property": ["Our DFT code, r²SCAN single point with Bader charges (20 atoms, 900 k-points): 60 s on 16 vCPUs (Intel Xeon)."]}}